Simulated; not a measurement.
{"formula": "Au3Sb2Te2", "space_group": "P-1", "property": "Mössbauer parameters", "of": {"nucleus": "121Sb"}, "method": {"name": "r²SCAN+rVV10", "program": "dft", "known_error": "In our tests its isomer shifts missed 16 measured ones by 0.5 mm/s on average, and its quadrupole couplings missed 83 measured ones of various elements, three of them Sb's, by 10% in the median."}, "notes": ["The parameters are for atoms at rest. Velocities are for the γ ray of 37.13 keV. The coupling is eQVzz, for the ground level's tabulated quadrupole moment Q of −543 mb (Stone, IAEA, INDC(NDS)-0833, 2021).", "The isomer shift is against InSb, from the density at the nucleus by a straight line that is fitted to the measured shifts of 16 sites. In our tests that line put InSb itself at +0.47 mm/s, and not at zero. How well it ranks similar crystals hasn't been tested.", "Spin–orbit coupling is left out, which can move the gradients at and beside Au, Sb and Te. In our tests it moved some heavy elements' by next to nothing, and Bi's in Bi₂Se₃ by over half."], "values": {"sites": {"Sb": {"isomer_shift_mm_per_s": -2.48, "quadrupole_coupling_mm_per_s": -5.84, "Vzz_1e21_V_per_m2": 13.3, "asymmetry": 0.67, "Vzz_axis": "at 79° to its shortest bond (to Au)"}}}, "structure": {"cell": {"a": 4.729, "b": 6.024, "c": 7.025, "alpha": 79.54, "beta": 73.45, "gamma": 79.79}, "sites": [["Au", "1a", 0, 0, 0], ["Au", "2i", 0.2769, 0.7213, 0.4969], ["Sb", "2i", 0.5167, 0.8977, 0.7283], ["Te", "2i", 0.0752, 0.5776, 0.2188]], "relaxed_in": "r²SCAN+rVV10", "starting_structure": "a calculated one from the Alexandria database"}, "ground_state": {"method": "r²SCAN+rVV10", "program": "dft", "energy_above_hull_meV_per_atom": 102, "magnetic_order": "none"}, "notes_on_the_results": {"notes": ["By Löwdin's projections, Sb's valence shell holds 1.84 s and 3.28 p electrons, of which the p orbital along the axis of Vzz holds 0.99 electrons, and the two across it 1.15 each on average. These counts move charge from anions to cations, so they compare only between sites with like neighbours, and to about 0.03 electron. In our tests an imbalance of under 0.2 electron followed the gradient poorly. In a few test crystals an s electron was worth about −19 mm/s of shift, and a p electron +1."]}, "run_times": {"this_property": ["r²SCAN+rVV10 single point with electric field gradients, 2 runs (7 atoms): 34 s (1,120 k-points) and 60 s (2,160 k-points) on 16 vCPUs.", "r²SCAN+rVV10 single point (7 atoms, 520 k-points): 34 s on 16 vCPUs (Intel Xeon).", "Together these used 34 vCPU-minutes."]}}